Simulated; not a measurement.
{"formula": "Ir3S4", "space_group": "C2/m", "property": "Mössbauer parameters", "of": {"nucleus": "193Ir"}, "method": {"name": "r²SCAN", "program": "dft", "known_error": "These runs use's own PAW data, which differ from the ground state's."}, "notes": ["Spin–orbit coupling is left out, which can move the gradients at and beside Ir. In our tests it moved some heavy elements' by next to nothing, and Bi's in Bi₂Se₃ by over half."], "values": {"sites": {"Ir1": {"isomer_shift_mm_per_s": -0.63, "quadrupole_splitting_mm_per_s": 2.02, "Vzz_1e21_V_per_m2": 12.3, "asymmetry": 0.64, "Vzz_axis": "at 63° to its shortest bond (to S)"}, "Ir2": {"isomer_shift_mm_per_s": -0.45, "quadrupole_splitting_mm_per_s": 2.06, "Vzz_1e21_V_per_m2": 12.2, "asymmetry": 0.77, "Vzz_axis": "at 45° to its shortest bond (to S)"}, "Ir3": {"isomer_shift_mm_per_s": -0.69, "quadrupole_splitting_mm_per_s": 1.71, "Vzz_1e21_V_per_m2": 10.8, "asymmetry": 0.36, "Vzz_axis": "towards a neighbouring S"}, "Ir4": {"isomer_shift_mm_per_s": -0.69, "quadrupole_splitting_mm_per_s": 1.65, "Vzz_1e21_V_per_m2": 10.3, "asymmetry": 0.47, "Vzz_axis": "at 72° to its shortest bond (to S)"}}, "mean_isomer_shift_mm_per_s": -0.63}, "structure": {"cell": {"a": 10.46, "b": 10.823, "c": 6.285, "beta": 108.14}, "sites": [["Ir", "2a", 0, 0, 0], ["Ir", "4h", 0, 0.1616, 0.5], ["Ir", "4i", 0.3492, 0, 0.5558], ["Ir", "8j", 0.1362, 0.3535, 0.0478], ["S", "4i", 0.117, 0, 0.389], ["S", "4i", 0.4142, 0, 0.2315], ["S", "8j", 0.1259, 0.1583, 0.8856], ["S", "8j", 0.1472, 0.2916, 0.3961]], "relaxed_in": "r²SCAN", "starting_structure": "a guess, made by putting other elements into another crystal's structure, and relaxing or resizing it with learned potentials"}, "ground_state": {"method": "r²SCAN", "program": "dft", "energy_above_hull_meV_per_atom": 9, "magnetic_order": "none"}, "notes_on_the_results": {"notes": ["The parameters are for atoms at rest. Velocities are for the γ ray of 73 keV. The splitting has the sign of eQVzz, for the ground level's tabulated quadrupole moment Q of +751 mb (Stone, IAEA, INDC(NDS)-0833, 2021). A site's number counts its element's sites in the structure's order.", "By Löwdin's projections in the DFT code, Ir1's d orbitals hold 7.87 electrons, and dxy + dx²−y² − (dxz + dyz)/2 − dz² is −0.02, with z along the axis of Vzz; Ir2's d orbitals hold 7.87 electrons, and dxy + dx²−y² − (dxz + dyz)/2 − dz² is +0.07, with z along the axis of Vzz; Ir3's d orbitals hold 7.94 electrons, and dxy + dx²−y² − (dxz + dyz)/2 − dz² is +0.15, with z along the axis of Vzz. These counts move charge from anions to cations, so they compare only between sites with like neighbours, and to about 0.03 electron. A positive imbalance makes Vzz more positive, but uneven p orbitals, which aren't counted, often outweigh it.", "The isomer shift is against Ir metal, from the density at the nucleus by a straight line that is fitted to the measured shifts of 7 sites. So few sites make the known error itself unsure, and five of them are complex ions, which we calculated in salts of our own choice."]}, "run_times": {"this_property": ["r²SCAN single point with electric field gradients (21 atoms, 600 k-points): 56 s on 16 vCPUs (Intel Xeon).", "r²SCAN single point with electric field gradients on a coarser k-mesh as a check (21 atoms, 288 k-points): 1.7 min on 4 vCPUs (Intel Xeon).", "r²SCAN single point (21 atoms, 288 k-points): 31 s on 16 vCPUs (AMD EPYC).", "Together these used 30 vCPU-minutes."]}}